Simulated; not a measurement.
{"formula": "YFe2Al2C", "space_group": "P4/mmm", "property": "magnetocrystalline anisotropy and orbital moments", "method": {"name": "r²SCAN with spin–orbit coupling, in the projected form, by second variation, summed by tetrahedra, without the spins' canting", "program": "dft", "known_error": "On 20 ferromagnetic metals in our tests, given their measured structures and orders, it had the measured easy direction for 16 and the anisotropy constant within a factor of two for 10, but another order can reverse its sign. r²SCAN has no unique form for spins that can tilt. On 60 random magnets with small cells, in the DFT code but with smearing, older PAW data and coarser k-meshes, the spin–orbit part in its multicollinear form, which we trust less, differed from the projected form's by a median of 21%, and had the other sign for 6."}, "notes": ["In the calculated order, spins are opposed in half of the Fe–Fe pairs at 2.77 Å and in all at 3.92 Å. The real crystal's pattern can be another.", "The anisotropy is for 0 K, and includes the dipolar energy. We haven't tested the orbital moments against measurements.", "The remaining notes are on the crystal's structure and ground state.", "r²SCAN puts the magnetic metals Cr, Fe and Co too low in energy beside many of their compounds, so one that has been made can seem unstable, most of all where that element is among its competing phases.", "r²SCAN can give a metal moments that are too large, or that the real one lacks, and can choose the wrong order."], "caution": "The crystal's structure or ground state is in some doubt; see the notes after the results.", "values": {"anisotropy_constant_MJ_per_m3": 0.38, "anisotropy_energy_meV_per_magnetic_atom": 0.1, "easy_axis": "[1 −1 0]", "hard_axis": "c", "direction_is_clear_of_the_k_point_error": true, "orbital_moments_μB": {"spins along [1 −1 0]": {"Fe": 0.053}, "spins along [110]": {"Fe": 0.044}}}, "structure": {"cell": {"a": 3.924, "c": 5.519}, "sites": [["Y", "1a", 0, 0, 0], ["Fe", "2e", 0, 0.5, 0.5], ["Al", "2h", 0.5, 0.5, 0.2316], ["C", "1b", 0, 0, 0.5]], "relaxed_in": "r²SCAN", "starting_structure": "a calculated one from the Alexandria database"}, "ground_state": {"method": "r²SCAN", "program": "dft", "energy_above_hull_meV_per_atom": 141, "magnetic_order": "antiferromagnetic"}, "notes_on_the_results": {"notes": ["Spin–orbit coupling is added to the collinear state by second variation. In r²SCAN the spin moments within atomic spheres are Fe ±1.84 μB.", "The easiest direction is [1 −1 0]. Spins along [110] cost 0.101 meV per magnetic atom more, and along c, the hardest, 0.174. The barrier between the first two is K = 0.382 MJ/m³, to within about 0.024 from the k-points and how they are summed. The order has less symmetry than the crystal, and these directions are for one of its domains.", "In meV per magnetic atom, the energy along [110] less that along [1 −1 0] is made of +0.042 from spin–orbit coupling in second variation with smearing, +0.013 from removing the smearing and +0.047 from the dipolar fields between the atoms (without a sample's shape). Half the change in each element's spin–orbit energy is Y +0.002, Fe +0.039, Al +0.002, C −0.001. That splits what two elements cause together equally between them, and would add up to the first part if second order were exact.", "Orbital moments are means over a site's atoms, projected on orthogonalised (Löwdin) atomic orbitals, in second variation, and positive where parallel to the atom's spin.", "The dipolar part is summed over the spin density of the run without spin–orbit coupling. It leaves out each atom's field on itself, taking an atom to be all the points that lie nearest to it. With touching spheres as the atoms, it would be +0.044 meV per magnetic atom, in place of +0.047.", "In its projected form, r²SCAN sees the spin density only along the direction that is being tested, so a tilt of the spins away from that direction has no exchange field. Symmetry lets the spins cant when they lie along some of these directions. The projected form leaves out the energy of that canting, which can exceed the whole anisotropy, and reverse its sign.", "The finest k-mesh has 1,960 points. The directions' energies are summed on it by tetrahedra, which have no smearing but converge more slowly with the k-mesh. The density, the spin and orbital moments and the elements' shares have a Gaussian smearing of 0.1 eV. The PAW data and the cutoff, of 561 eV, are the defaults of the DFT code.", "The remaining notes are on the crystal's structure and ground state.", "In its magnetic order, a distortion strains the crystal by up to 0.4%, which is averaged out in the structure that is given."]}, "run_times": {"this_property": ["r²SCAN single point (12 atoms, 245 k-points, spin-polarised): 61 s on 4 vCPUs (Intel Xeon).", "NumPy and SciPy, dipolar sum over the spin density: 13 s on 4 vCPUs (Intel Xeon).", "r²SCAN single point with force-theorem magnetic anisotropy, continued from the converged state (12 atoms, 245 k-points, 1,960-point k-mesh for the non-self-consistent bands, spin-polarised): 9.3 min on 4 vCPUs (Intel Xeon).", "Together these used 42 vCPU-minutes."]}}